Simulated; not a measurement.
{"formula": "Ba3CaPd2", "space_group": "C2/m", "property": "orbital make-up of the electronic states", "method": {"name": "r²SCAN+rVV10, with Löwdin's projections of the states", "program": "our DFT code", "known_error": "In our tests on 61 crystals, our DFT code and VASP agreed within 0.05 eV on a centre and 1 point on a share nine times in ten, but another choice of orbitals often changes a share by 10 to 60% of itself, and typically moves a centre by 0.1 eV, or by 0.3 for an early metal's d and 0.7 for a metal's p."}, "notes": ["Our DFT code projects the states on free atoms' orbitals, made orthogonal by Löwdin's method, and our own script averages over energy, so counts and shares are approximate.", "A shell's centre is the mean energy of the middle 80% of its filled states, over all its element's atoms, and its marks are the means around their 10% and 90% points. Its count includes its share of the bonds, so a formally empty shell has one too.", "Energies are from the Fermi level, and states are counted down to −12 eV, or −17 for Ba 5p. A shell may have gaps between its marks, so its centre is a mean and needn't be a level. Weight in a distant band can pull a mark far out, and the centre too.", "Densities of states are of both spins, and are converged to about 5%, except beside narrow peaks and in dips. Those at the Fermi level are averaged over about 0.1 eV, so beside a steep edge they take in its tail.", "The rest of the states lies in shells that aren't named, such as most elements' outer s, or in no orbital, as between the atoms. Most metals' empty p shells aren't projected on, so their neighbours' counts and shares take in part of that weight.", "The empty d shells of Ba and Ca are projected on for the shares, and not for the counts.", "The d shells of Ba and Ca are wide enough to take in part of the neighbours' states, so their weight at the Fermi level can be too high.", "These states are calculated without spin–orbit coupling, which would split Ba 5p."], "structure": {"cell": {"a": 19.103, "b": 4.511, "c": 14.41, "beta": 127.34}, "sites": [["Ba", "4i", 0.0612, 0, 0.1968], ["Ba", "4i", 0.1794, 0, 0.5572], ["Ba", "4i", 0.3111, 0, 0.9453], ["Ca", "4i", 0.4429, 0, 0.3017], ["Pd", "4i", 0.1217, 0, 0.8606], ["Pd", "4i", 0.3746, 0, 0.622]], "relaxed_in": "r²SCAN+rVV10", "starting_structure": "a calculated one from the Alexandria database"}, "values": {"filled_shells": {"Ba 5p": {"electrons_per_atom": 6.0, "centre_eV": -14.2, "lower_mark_eV": -14.4, "upper_mark_eV": -14.0}, "Pd 4d": {"electrons_per_atom": 9.7, "centre_eV": -3.01, "lower_mark_eV": -3.3, "upper_mark_eV": -2.8}}, "states_at_the_fermi_level_per_eV_per_atom": 0.44, "mean_states_per_eV_per_atom_in_ranges_from_the_fermi_level": {"−1.5 to 0 eV": 0.43, "−0.3 to 0 eV": 0.43, "0 to 0.3 eV": 0.64, "0 to 1.5 eV": 1.08}, "shares_at_the_fermi_level_percent": {"Ba 5d": 55, "Ca 3d": 8, "Pd 4d": 2, "the rest": 34}, "states_at_the_fermi_level_per_eV_per_atom_of_its_element": {"Ba 5d": 0.48, "Ca 3d": 0.21, "Pd 4d": 0.031}}, "ground_state": {"method": "r²SCAN+rVV10", "program": "our DFT code", "energy_above_hull_meV_per_atom": 46, "magnetic_order": "none"}, "notes_on_the_results": {"notes": ["Within 1.5 eV of the Fermi level the density of states, per eV and atom and averaged over about 0.1 eV, is highest (1.78) at +1.45 eV. Within 1.5 eV of the Fermi level it is lowest (0.13) at −1.35 eV."]}, "run_times": {"this_property": ["Our DFT code, r²SCAN+rVV10 single point with density of states, 2 runs (12 atoms, 8×8×8 k-mesh, 15×15×15 k-mesh for the density of states): 4.2 to 5.0 min each on 16 vCPUs.", "Of these, the runs added for the analysis of the shells (methods run: r²SCAN+rVV10) used 67 vCPU-minutes.", "Of these, the runs added for the analysis of the Fermi level (methods run: r²SCAN+rVV10) used 80 vCPU-minutes.", "A calculation may also rest on runs that weren't added for it."]}}